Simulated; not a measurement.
{"formula": "SrS", "space_group": "Pm-3m", "property": "effective masses", "method": {"name": "r²SCAN without spin–orbit coupling or phonons, as the bare bands' conductivity masses, averaged over each edge's carriers at 300 K", "program": "The DFT code and BoltzTraP2 26.3.1", "known_error": "In our tests against HSE06 with spin–orbit coupling, r²SCAN's mean masses were 8% off for the electrons of 12 semiconductors and 13% off for the holes of nine, which were mostly too light."}, "notes": ["The distance to the next band is the least at one k-point, among the states within 0.1 eV of the edge.", "The remaining notes are on the crystal's structure and ground state.", "A real form can lie above another if it is made at high pressure or temperature. DFT can also misrank two forms, as r²SCAN puts rutile above anatase, and hcp Co above bcc.", "The gap in r²SCAN is typically 20 to 30% too narrow, by our tests."], "values": {"electron_mass_mₑ": 0.45, "electron_density_of_states_mass_mₑ": 0.84, "effective_density_of_conduction_states_at_300_K_per_cm3": 1.9e+19, "conduction_bottom_at": "Γ", "distance_to_the_next_conduction_band_eV": 0.0, "hole_mass_mₑ": 0.49, "hole_density_of_states_mass_mₑ": 1.4, "effective_density_of_valence_states_at_300_K_per_cm3": 4e+19, "valence_top_at": "M", "distance_to_the_next_valence_band_eV": 2.17}, "structure": {"cell": {"a": 3.652}, "sites": [["Sr", "1a", 0, 0, 0], ["S", "1b", 0.5, 0.5, 0.5]], "relaxed_in": "r²SCAN", "starting_structure": "a calculated one from the Materials Project"}, "ground_state": {"method": "r²SCAN", "program": "dft", "energy_above_hull_meV_per_atom": 302, "magnetic_order": "none"}, "notes_on_the_results": {"notes": ["Two bands meet at the conduction bottom.", "The remaining notes are on the crystal's structure and ground state.", "The crystal lies 302 meV per atom above another structure of this formula, a measured one (COD 7101265) in space group Fm-3m."]}, "run_times": {"this_property": ["r²SCAN single point with band energies, 6 runs (2 atoms, 256 k-points): from 1 s (bands at 56 k-points) to 5 s (bands at 320 k-points) on 4 vCPUs, summing to 20 s.", "BoltzTraP2, band interpolation and Boltzmann transport (2 atoms, 5 bands, 557 irreducible k-points): 77 s on 4 vCPUs (AMD EPYC).", "Together these used 6.5 vCPU-minutes."]}}